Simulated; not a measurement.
{"material": "amorphous SiO₂/largely crystalline HfO₂ with an oxide layer of 50% Tc and 50% Yb", "family": "dipole layers between amorphous silica and largely crystalline hafnia", "design": {"dopant": "Tc", "codopant": "Yb", "share": 50}, "added_cations_1e14_per_cm2": {"Tc": 3.63, "Yb": 3.63}, "method": "Learned potentials made this structure. NEP89 quenched the two films, and PET-MAD relaxed them, and then, with every mass set to 25 u, melted the middle of the stack at 5000 K, held it at 3200 K for 4.5 ps, cooled it to 1400 K in 9 ps and then to 100 K, and relaxed it. r²SCAN in VASP at 420 eV (PAW, Γ point, dipole correction) then relaxed it for up to 12 steps, towards 0.12 eV/Å. Atoms tagged 0 stayed where the potentials put them, and those tagged 2 moved as one body. A threshold shift is the vacuum step of a blank, which is the same stack with a layer of HfO₂, less this stack's. The learned potential is poor for open 4f shells, so it melted Lu in place of Yb, and only the DFT relaxation tells the two apart. There Yb is trivalent, with its 4f electrons held in the core, so their levels are left out of the gap. In trials with Tc alone, no chain of bonds joined the silica to the hafnia in 8 of 11 cells. The shift of such a cell is that of two separate faces with the oxide between them, and not of a bonded gate stack. Our DFT code has no PAW file of Eu, Gd or Yb with 4f in the core, so VASP calculated these cells. The undoped ones are our DFT code's.", "check_against_measurements": "This method missed its check: for six elements, differences between mean shifts were 0.32 V off, where 0.25 was allowed and predicting no change gives 0.44. That supports a large change's direction, and not its size. The other quantities are unchecked. No measured shift was compared for Tc. No measured shift was compared for Yb.", "limits": "There is no silicon channel, gate metal or fixed charge, and the layer was put at the interface by hand. The potentials have no explicit long-range electrostatics. PET-MAD's energies favour large dipoles more than r²SCAN's do, so it probably exaggerates differences between layers. The slab's free faces can set its gap. The melt's height is fixed by an assumed volume for each oxide, which the added thickness mostly repeats.", "note": "This is one small glass. Its step scatters from glass to glass by 0.6 to 1.2 V, depending on the layer, so only the mean of many is a prediction. A state's shares are of its weight inside VASP's PAW spheres, and another division would give other shares.", "zero_of_the_shifts": "The blank only adds HfO₂ to HfO₂, which should shift nothing, yet its vacuum step lies 0.26 ± 0.05 V from that of the stack with no layer, for an unknown cause. So the zero of these shifts is unsure by about that much, and those from the blank were mostly more negative than the measured ones.", "r2SCAN": {"vacuum_step_hafnia_less_silica_eV": -0.515, "slab_gap_eV": 1.06, "highest_filled_state_shares": {"O": 0.92, "Si": 0.0, "Hf": 0.03, "Tc": 0.01, "Yb": 0.03}, "lowest_empty_state_shares": {"O": 0.4, "Si": 0.0, "Hf": 0.0, "Tc": 0.58, "Yb": 0.01}, "threshold_shift_V": -0.88, "largest_force_left_eV_per_angstrom": 0.3, "dopants": {"Tc": {"effective_coordination_number": 3.98, "oxygen_bond_angstrom": 1.738, "share_of_its_oxygens_on_Si": 0.33, "share_of_its_oxygens_on_Hf": 0.11}, "Yb": {"effective_coordination_number": 5.67, "oxygen_bond_angstrom": 2.209, "share_of_its_oxygens_on_Si": 0.42, "share_of_its_oxygens_on_Hf": 0.42}}, "Si_O_Si_bridges": 40, "oxygens_on_one_Si": 16, "O_O_bonds": 0}, "structure_from_the_learned_potentials": {"cell_angstrom": [10.5, 10.5, 31.0], "elements": "O O Si O Si O O O O O Si Si O O O O O O O Si O O Si O O O O O Si O O O O Si O Si O Si O O Si O O O Si O O O Si O Si Si Si Si Si O O O O O O O O O Si Si Si Si O Si O Si O O O Hf O O O O O O O Hf Hf O O O O O Hf Hf O O O O O O Hf Hf O O Hf O Hf O O Hf Hf O Hf Hf O O Hf O Hf O O Hf O O O O O O Hf O Hf O O Hf O O O Hf O Hf Hf O O Hf Hf O O O Tc O Tc O O O O O O Yb O O Yb O O Yb O O O O Tc Yb O O Tc O", "tags": "1110110010000111110001001100101010111010100110110100000000110000011111112122121211122221112122111121111112211221122212222121222211221112112221121111111111111111111111111111", "positions_angstrom": [[0.622, 3.789, 11.879], [10.264, 3.956, 9.429], [1.056, 0.613, 9.25], [2.556, 7.418, 8.843], [0.076, 2.896, 10.638], [9.582, 3.192, 19.621], [2.048, 0.667, 8.016], [3.734, 3.728, 6.083], [1.32, 9.656, 9.934], [0.396, 8.59, 7.799], [4.088, 7.032, 8.493], [5.14, 9.681, 6.964], [4.251, 5.845, 7.406], [9.251, 5.659, 11.662], [4.408, 8.584, 12.12], [10.294, 5.43, 14.348], [0.118, 7.33, 9.997], [1.229, 6.351, 12.102], [7.866, 5.01, 7.694], [4.957, 4.532, 6.767], [5.914, 10.472, 8.166], [8.018, 0.021, 9.729], [1.022, 4.642, 8.657], [4.654, 8.32, 7.703], [4.248, 0.164, 13.821], [6.209, 8.832, 10.187], [7.579, 8.41, 7.994], [7.849, 2.363, 8.433], [6.314, 2.562, 17.561], [9.134, 9.117, 5.922], [5.629, 5.404, 19.942], [1.551, 3.405, 7.745], [6.943, 4.569, 9.975], [1.189, 8.236, 9.147], [8.174, 7.412, 15.517], [10.3, 6.982, 11.534], [6.387, 6.731, 11.724], [7.139, 3.821, 8.513], [2.943, 4.543, 12.605], [9.204, 5.132, 5.551], [1.803, 4.915, 11.592], [6.347, 9.361, 5.888], [3.873, 10.435, 6.291], [2.017, 4.964, 9.947], [5.99, 8.384, 11.706], [7.524, 7.031, 5.807], [5.298, 4.446, 11.865], [1.257, 1.811, 10.332], [2.306, 0.413, 6.433], [4.466, 2.806, 13.843], [7.704, 5.474, 6.145], [7.001, 9.549, 8.989], [0.225, 5.644, 5.938], [2.143, 3.384, 6.203], [7.676, 8.526, 6.369], [5.615, 3.677, 7.984], [6.231, 4.824, 5.739], [2.024, 1.841, 5.699], [4.825, 6.339, 9.788], [10.089, 0.91, 8.602], [0.423, 7.21, 5.482], [0.58, 5.734, 7.532], [1.295, 9.807, 5.767], [1.266, 4.502, 5.374], [0.193, 8.676, 6.207], [5.855, 5.495, 10.772], [4.426, 4.292, 13.24], [8.745, 1.388, 9.365], [9.904, 8.056, 12.606], [7.35, 7.369, 16.887], [3.843, 7.149, 17.616], [3.854, 9.047, 13.606], [9.219, 6.897, 23.792], [2.463, 5.369, 19.896], [7.469, 9.65, 25.565], [5.722, 8.361, 25.185], [3.958, 5.508, 22.002], [2.224, 4.377, 23.602], [2.467, 9.321, 17.311], [3.973, 1.967, 25.624], [7.288, 3.801, 17.661], [0.416, 0.599, 17.788], [0.566, 2.984, 21.673], [9.225, 3.118, 25.19], [0.471, 0.533, 24.091], [5.727, 4.369, 23.605], [0.475, 1.967, 25.619], [7.395, 10.42, 22.018], [0.326, 8.276, 21.377], [5.016, 2.474, 18.582], [9.22, 8.362, 25.184], [9.263, 9.623, 21.496], [3.966, 9.651, 25.559], [7.47, 7.209, 25.612], [7.617, 5.196, 13.86], [0.136, 9.062, 15.858], [3.897, 8.264, 21.885], [0.66, 5.759, 18.208], [7.471, 5.778, 24.085], [7.394, 10.216, 18.923], [5.711, 7.936, 20.198], [2.268, 2.849, 19.523], [5.564, 9.507, 21.548], [0.488, 0.274, 21.91], [2.152, 9.386, 21.43], [3.968, 7.211, 25.611], [3.971, 4.406, 25.557], [2.259, 4.058, 21.477], [3.96, 1.496, 19.995], [0.467, 9.652, 25.556], [3.969, 5.78, 24.085], [1.962, 4.242, 17.99], [7.378, 5.707, 21.926], [7.475, 1.965, 25.626], [3.972, 0.533, 24.097], [0.473, 4.408, 25.553], [4.029, 6.805, 20.441], [5.725, 9.62, 23.607], [2.222, 6.9, 23.787], [5.725, 3.115, 25.192], [2.224, 1.647, 23.803], [7.131, 8.806, 17.592], [5.721, 6.894, 23.795], [0.668, 5.535, 21.821], [2.218, 9.623, 23.601], [9.223, 4.372, 23.602], [2.224, 3.119, 25.188], [5.724, 1.644, 23.81], [7.356, 6.629, 20.029], [7.92, 6.406, 18.058], [9.222, 1.648, 23.806], [7.473, 0.53, 24.098], [9.243, 5.714, 20.088], [2.376, 7.898, 19.964], [8.137, 8.445, 20.314], [2.22, 8.363, 25.181], [4.003, 0.322, 21.899], [5.846, 4.159, 21.524], [0.47, 5.782, 24.08], [7.476, 4.406, 25.56], [9.215, 9.623, 23.605], [9.29, 4.089, 21.39], [0.702, 6.688, 20.045], [0.472, 7.212, 25.607], [5.664, 2.533, 16.014], [6.842, 8.854, 12.951], [0.804, 9.479, 17.408], [2.272, 8.91, 13.669], [4.407, 1.383, 15.238], [4.594, 8.116, 14.761], [4.771, 5.496, 14.295], [2.332, 0.242, 19.93], [2.896, 1.759, 15.869], [5.921, 6.655, 16.326], [9.134, 0.284, 19.843], [0.426, 1.568, 19.955], [4.125, 2.972, 21.377], [0.119, 8.416, 18.597], [9.25, 4.476, 17.998], [7.203, 1.207, 17.739], [9.17, 2.109, 10.771], [6.543, 7.149, 14.163], [3.543, 4.798, 16.665], [2.444, 6.776, 15.38], [4.921, 0.152, 16.267], [5.62, 0.153, 19.848], [3.989, 6.439, 16.078], [0.699, 7.778, 14.226], [9.09, 3.084, 13.356], [7.492, 3.14, 21.436], [9.148, 4.748, 13.272], [0.482, 3.414, 17.198]]}, "structure_after_r2SCAN": {"cell_angstrom": [10.5, 10.5, 31.0], "elements": "O O Si O Si O O O O O Si Si O O O O O O O Si O O Si O O O O O Si O O O O Si O Si O Si O O Si O O O Si O O O Si O Si Si Si Si Si O O O O O O O O O Si Si Si Si O Si O Si O O O Hf O O O O O O O Hf Hf O O O O O Hf Hf O O O O O O Hf Hf O O Hf O Hf O O Hf Hf O Hf Hf O O Hf O Hf O O Hf O O O O O O Hf O Hf O O Hf O O O Hf O Hf Hf O O Hf Hf O O O Tc O Tc O O O O O O Yb O O Yb O O Yb O O O O Tc Yb O O Tc O", "tags": "1110110010000111110001001100101010111010100110110100000000110000011111112122121211122221112122111121111112211221122212222121222211221112112221121111111111111111111111111111", "positions_angstrom": [[0.624, 3.806, 11.88], [10.267, 3.956, 9.428], [1.069, 0.614, 9.262], [2.556, 7.418, 8.843], [0.087, 2.899, 10.646], [9.884, 3.509, 19.44], [2.048, 0.667, 8.016], [3.734, 3.728, 6.083], [1.33, 9.653, 9.936], [0.396, 8.59, 7.799], [4.088, 7.032, 8.493], [5.14, 9.681, 6.964], [4.251, 5.845, 7.406], [9.262, 5.662, 11.689], [4.372, 8.631, 12.036], [10.293, 5.46, 14.361], [0.115, 7.321, 9.984], [1.235, 6.35, 12.081], [7.866, 5.01, 7.694], [4.957, 4.532, 6.767], [5.914, 10.472, 8.166], [8.02, 0.02, 9.727], [1.022, 4.642, 8.657], [4.654, 8.32, 7.703], [4.14, 0.201, 13.782], [6.211, 8.818, 10.162], [7.579, 8.41, 7.994], [7.849, 2.363, 8.433], [6.605, 2.772, 17.328], [9.134, 9.117, 5.922], [5.92, 5.727, 19.754], [1.551, 3.405, 7.745], [6.974, 4.592, 9.96], [1.189, 8.236, 9.147], [8.382, 7.534, 15.34], [10.314, 6.988, 11.531], [6.395, 6.767, 11.71], [7.139, 3.821, 8.513], [2.968, 4.564, 12.594], [9.204, 5.132, 5.551], [1.826, 4.92, 11.588], [6.347, 9.361, 5.888], [3.873, 10.435, 6.291], [2.029, 4.954, 9.937], [5.958, 8.417, 11.685], [7.524, 7.031, 5.807], [5.315, 4.459, 11.801], [1.267, 1.815, 10.338], [2.306, 0.413, 6.433], [4.538, 2.845, 13.744], [7.704, 5.474, 6.145], [7.001, 9.549, 8.989], [0.225, 5.644, 5.938], [2.143, 3.384, 6.203], [7.676, 8.526, 6.369], [5.615, 3.677, 7.984], [6.231, 4.824, 5.739], [2.024, 1.841, 5.699], [4.848, 6.36, 9.773], [10.096, 0.914, 8.621], [0.423, 7.21, 5.482], [0.58, 5.734, 7.532], [1.295, 9.807, 5.767], [1.266, 4.502, 5.374], [0.193, 8.676, 6.207], [5.887, 5.528, 10.75], [4.476, 4.359, 13.2], [8.745, 1.391, 9.377], [9.898, 8.081, 12.573], [7.555, 7.577, 16.73], [4.01, 7.455, 17.486], [3.783, 9.112, 13.51], [9.52, 7.198, 23.572], [2.746, 5.676, 19.707], [7.77, 9.951, 25.345], [6.023, 8.662, 24.966], [4.255, 5.826, 21.792], [2.525, 4.678, 23.382], [2.665, 9.607, 16.973], [4.274, 2.268, 25.404], [7.59, 4.013, 17.307], [0.709, 0.926, 17.621], [0.87, 3.306, 21.475], [9.527, 3.419, 24.97], [0.772, 0.834, 23.871], [6.028, 4.67, 23.385], [0.776, 2.268, 25.399], [7.688, 10.729, 21.804], [0.609, 8.601, 21.142], [5.34, 2.744, 18.39], [9.521, 8.663, 24.964], [9.548, 9.935, 21.282], [4.268, 9.952, 25.34], [7.772, 7.51, 25.392], [7.641, 5.169, 13.862], [0.216, 9.428, 15.713], [4.179, 8.597, 21.662], [0.907, 6.067, 18.047], [7.772, 6.079, 23.866], [7.674, 10.456, 18.725], [6.01, 8.238, 20.038], [2.562, 3.144, 19.349], [5.851, 9.827, 21.352], [0.772, 0.58, 21.689], [2.435, 9.689, 21.22], [4.269, 7.512, 25.392], [4.272, 4.708, 25.338], [2.563, 4.367, 21.285], [4.268, 1.798, 19.804], [0.768, 9.953, 25.336], [4.271, 6.081, 23.866], [2.218, 4.543, 17.855], [7.651, 6.037, 21.73], [7.776, 2.266, 25.407], [4.273, 0.834, 23.878], [0.774, 4.709, 25.333], [4.318, 7.128, 20.249], [6.026, 9.921, 23.387], [2.523, 7.201, 23.568], [6.027, 3.416, 24.972], [2.525, 1.948, 23.584], [7.38, 9.023, 17.411], [6.022, 7.194, 23.575], [0.974, 5.843, 21.622], [2.52, 9.924, 23.382], [9.525, 4.673, 23.382], [2.525, 3.42, 24.968], [6.025, 1.945, 23.59], [7.643, 6.931, 19.857], [8.149, 6.623, 17.894], [9.523, 1.949, 23.586], [7.774, 0.831, 23.879], [9.526, 6.04, 19.933], [2.65, 8.196, 19.786], [8.42, 8.747, 20.118], [2.521, 8.664, 24.961], [4.312, 0.647, 21.692], [6.134, 4.486, 21.324], [0.771, 6.083, 23.86], [7.777, 4.707, 25.34], [9.516, 9.924, 23.385], [9.596, 4.412, 21.198], [0.982, 6.986, 19.871], [0.773, 7.513, 25.388], [5.878, 2.654, 15.815], [6.808, 8.923, 12.912], [1.024, 9.808, 17.206], [2.21, 8.869, 13.559], [4.596, 1.473, 15.149], [4.591, 8.171, 14.639], [4.866, 5.615, 14.168], [2.648, 0.535, 19.73], [3.192, 1.872, 15.961], [6.096, 6.915, 16.194], [9.416, 0.571, 19.626], [0.724, 1.87, 19.775], [4.437, 3.298, 21.151], [0.403, 8.739, 18.402], [9.51, 4.749, 17.808], [7.486, 1.414, 17.511], [9.171, 2.125, 10.776], [6.64, 7.173, 14.077], [3.783, 5.045, 16.539], [2.463, 6.958, 15.387], [5.23, 0.242, 16.087], [5.92, 0.443, 19.649], [4.075, 6.717, 15.974], [0.573, 7.87, 14.287], [9.165, 3.082, 13.428], [7.792, 3.497, 21.216], [9.175, 4.737, 13.294], [0.767, 3.714, 17.027]]}, "run_times": ["melt and quench of 2 cells with the learned potential PET-MAD, 64 runs (172 atoms): 3,918 to 6,129 s each on 4 vCPUs (AMD EPYC).", "r²SCAN relaxation in VASP, 125 runs (172 atoms): 1,512 to 23,569 s each on 16 vCPUs (AMD EPYC, Intel Xeon).", "HSE06 single point in VASP, 4 runs (172 atoms): 1,584 to 2,868 s each on 16 vCPUs (AMD EPYC).", "r²SCAN relaxation in VASP, with no result as it passed its time limit, 2 runs: 24,004 s each on 16 vCPUs (AMD EPYC)."]}